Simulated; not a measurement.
{"material": "monolayer phosphorene on Pt₃Sn(111)", "family": "contacts to monolayer semiconductors", "design": {"channel": "phosphorene", "contact": "Pt3Sn", "face": null}, "system": "monolayer phosphorene on Pt₃Sn(111)", "channel": "phosphorene", "contact": "Pt₃Sn", "contact_structure": "L1₂", "contact_face": "(111)", "method": "One unstrained sheet on a slab of the contact, relaxed in r²SCAN+rVV10 by our DFT code, with 0.1 eV of Gaussian smearing, from a structure that the learned potential PET-MAD had chosen and relaxed. The free sheet's HSE06 band edges, with spin–orbit shifts from r²SCAN in VASP, are placed by the electrostatic potential at the sheet's innermost atoms. The values are the cells' weighted mean.", "check_against_measurements": {"summary": "Against published spectra of 18 monolayers on clean conductors (such as those of Bruix et al.), hole barriers were 0.20 eV off (root mean square, and 0.64 at worst), and the change from one channel to another 0.13 eV off, while three monolayer transistors' electron barriers (Xing et al. and Liu et al.) were 0.16 to 0.63 eV under the calculated ones. The change from one contact to another is much less sure: in those spectra it was 0.23 eV off, no better than predicting no change (0.20), and in devices, mostly of thicker flakes that were calculated as one sheet, it was 0.34 eV off against 0.42, a gain that rests on one laboratory's series, with only 5 of 14 large calculated changes measured at half their size or more. One more measured contact gave no result, as its relaxation didn't settle. A later comparison, with one spectrum each of MoSSe, WSSe, PtTe₂, phosphorene, arsenene and PbI₂ (such as that of Sakano et al.), was worse: their hole barriers were 0.38 eV off (0.73 for phosphorene), and a change of channel 0.41 eV, against 0.73 for predicting none. Beyond those, only the dichalcogenides of Mo and W, PtSe₂, InSe and GaSe were compared. The other properties, the metallic compounds and most of the other contacts weren't.", "properties": {"electron barrier": {"bar": "missed, with an error of 0.23 eV in a change of contact in spectra, against 0.20 for predicting no change, though it met the bar in devices and, over all the spectra, for a change of channel", "least_change_taken_as_resolved": "0.45 eV"}, "hole barrier": {"bar": "missed, with an error of 0.23 eV in a change of contact in spectra, against 0.20 for predicting no change, though it met the bar in devices and, over all the spectra, for a change of channel", "least_change_taken_as_resolved": "0.45 eV"}}, "failed": {"a barrier's change between two contacts, against spectra": "an error in a change of 0.23 eV, against a bar of 0.40 and 0.20 for predicting no change, though it beat that against devices"}}, "limits": "This is an ideal, clean and static contact to an undoped sheet, unlike a metal that is evaporated straight onto one. The free sheet's edges are moved rigidly, which leaves out the contact's screening of the gap and the mixing of their states. Barriers read from transistors can be far lower. Only pure Fe, Co and Ni have spin, and no charge density wave is looked for, though a contact's free top layer can relax into one. The sheet can shift one thin slab's work function by up to about 0.3 eV.", "caution": "Some of these results are doubtful; see the notes after them.", "definitions": "The electron barrier is the sheet's conduction edge less the Fermi level, and the hole barrier the Fermi level less its valence edge. The spacing is between the two facing planes of atoms. The work of separation parts the two without letting either relax.", "free_sheet": {"structure": "black phosphorus", "lattice_A": [3.287, 4.587], "ionisation_energy_eV": 5.432, "electron_affinity_eV": 3.915}, "values": {"electron_barrier_eV": 0.46, "hole_barrier_eV": 1.058, "work_function_of_slab_underside_eV": 5.219, "vacuum_level_change_on_adding_sheet_eV": -0.603, "rigid_work_of_separation_J_per_m2": 2.298, "spacing_between_outer_planes_A": 2.346}, "cells": [{"contact_thickness": "4 planes", "contact_strains": [0.0331, -0.0393], "area_A2": 165.82, "weight": 0.5, "values": {"electron_barrier_eV": 0.446, "hole_barrier_eV": 1.071, "work_function_of_slab_underside_eV": 5.203, "vacuum_level_change_on_adding_sheet_eV": -0.604, "rigid_work_of_separation_J_per_m2": 2.297, "spacing_between_outer_planes_A": 2.346}, "largest_force_eV_per_A": 0.025, "structure_from_learned_potential": {"cell_A": [[3.287, 9.173, 0.0], [-16.433, 4.587, 0.0], [0.0, 0.0, 26.181]], "symbols": ["P", "P", "P", "P", "P", "P", "P", "P", "P", "P", "P", "P", "P", "P", "P", "P", "P", "P", "P", "P", "P", "P", "P", "P", "P", "P", "P", "P", "P", "P", "P", "P", "P", "P", "P", "P", "P", "P", "P", "P", "P", "P", "P", "P", "Pt", "Pt", "Pt", "Pt", "Pt", "Pt", "Pt", "Pt", "Pt", "Pt", "Pt", "Pt", "Pt", "Pt", "Pt", "Pt", "Pt", "Pt", "Sn", "Sn", "Sn", "Sn", "Sn", "Sn", "Pt", "Pt", "Pt", "Pt", "Pt", "Pt", "Pt", "Pt", "Pt", "Pt", "Pt", "Pt", "Pt", "Pt", "Pt", "Pt", "Pt", "Pt", "Sn", "Sn", "Sn", "Sn", "Sn", "Sn", "Pt", "Pt", "Pt", "Pt", "Pt", "Pt", "Pt", "Pt", "Pt", "Pt", "Pt", "Pt", "Pt", "Pt", "Pt", "Pt", "Pt", "Pt", "Sn", "Sn", "Sn", "Sn", "Sn", "Sn", "Pt", "Pt", "Pt", "Pt", "Pt", "Pt", "Pt", "Pt", "Pt", "Pt", "Pt", "Pt", "Pt", "Pt", "Pt", "Pt", "Pt", "Pt", "Sn", "Sn", "Sn", "Sn", "Sn", "Sn"], "positions_A": [[-13.481, 4.971, 18.662], [-11.908, 6.466, 18.763], [-11.756, 7.474, 16.613], [-13.599, 8.741, 16.641], [-13.538, 9.566, 18.818], [-11.933, 11.035, 18.862], [-11.901, 11.674, 16.652], [-13.455, 13.245, 16.579], [-10.225, 5.09, 18.834], [-8.567, 6.491, 18.632], [-8.618, 7.622, 16.624], [-10.238, 9.032, 17.042], [-10.252, 9.623, 19.181], [-8.586, 11.118, 19.122], [-8.566, 11.692, 16.934], [-10.222, 13.11, 16.584], [-6.942, 5.041, 18.735], [-5.342, 6.501, 18.879], [-5.316, 7.319, 16.727], [-6.894, 8.975, 16.718], [-6.902, 9.694, 18.903], [-5.278, 11.147, 18.796], [-5.28, 11.954, 16.586], [-7.094, 13.306, 16.769], [-3.66, 5.087, 19.056], [-2.023, 6.502, 18.717], [-2.132, 7.279, 16.527], [-3.693, 8.807, 16.901], [-3.698, 9.621, 18.978], [-1.996, 11.007, 18.812], [-2.011, 11.732, 16.693], [-3.546, 13.333, 16.62], [-0.336, 0.346, 18.705], [1.288, 1.795, 18.94], [1.254, 2.674, 16.915], [-0.337, 4.23, 16.724], [-0.4, 5.062, 18.844], [1.286, 6.467, 18.986], [1.263, 7.285, 16.911], [-0.366, 8.731, 16.633], [-0.353, 9.569, 18.738], [1.331, 10.972, 18.764], [1.357, 11.903, 16.726], [-0.396, 13.26, 17.026], [-0.488, 4.777, 14.476], [-0.153, -0.196, 14.279], [-6.002, 7.111, 14.342], [-5.411, 1.863, 14.497], [-11.485, 8.283, 14.263], [-10.97, 3.112, 14.191], [-1.5, 2.105, 14.595], [-12.089, 11.039, 14.407], [-6.337, 4.43, 14.336], [-1.999, 7.101, 14.258], [-11.117, 5.718, 15.289], [-6.935, 9.614, 14.441], [2.388, 4.475, 14.4], [-10.17, 13.439, 14.346], [-4.03, 5.66, 15.508], [-0.037, 9.231, 14.373], [-8.78, 7.587, 14.347], [-4.942, 11.49, 14.329], [-3.426, 3.649, 13.973], [1.163, 6.895, 14.14], [-8.882, 4.995, 13.993], [-4.031, 8.919, 14.116], [-14.74, 6.519, 14.186], [-9.577, 10.327, 14.139], [2.191, 6.115, 11.871], [-13.147, 5.351, 11.871], [-3.287, 7.644, 11.871], [-2.191, 2.293, 11.871], [-8.764, 9.173, 11.871], [-7.669, 3.822, 11.871], [-13.694, 8.026, 11.871], [-9.312, 11.849, 11.871], [-2.739, 4.969, 11.871], [1.643, 8.791, 11.871], [-8.217, 6.498, 11.871], [-3.834, 10.32, 11.871], [-11.503, 9.938, 11.871], [-10.408, 4.586, 11.871], [-0.548, 6.88, 11.871], [-15.885, 6.115, 11.871], [-6.026, 8.409, 11.871], [-4.93, 3.058, 11.871], [0.0, 4.204, 11.907], [-12.051, 12.613, 11.907], [-5.478, 5.733, 11.907], [-1.096, 9.555, 11.907], [-10.956, 7.262, 11.907], [-6.573, 11.084, 11.907], [-10.956, 11.466, 9.557], [-9.86, 6.115, 9.557], [0.0, 8.409, 9.557], [-15.338, 7.644, 9.557], [-5.478, 9.938, 9.557], [-4.382, 4.586, 9.557], [-10.408, 8.791, 9.557], [-9.312, 3.44, 9.557], [0.548, 5.733, 9.557], [-14.79, 4.969, 9.557], [-4.93, 7.262, 9.557], [-3.834, 1.911, 9.557], [-8.217, 10.702, 9.557], [-7.121, 5.351, 9.557], [-13.694, 12.231, 9.557], [-12.599, 6.88, 9.557], [-2.739, 9.173, 9.557], [-1.643, 3.822, 9.557], [-13.147, 9.555, 9.509], [-12.051, 4.204, 9.509], [-2.191, 6.498, 9.509], [-1.096, 1.147, 9.509], [-7.669, 8.026, 9.509], [-6.573, 2.676, 9.509], [-10.956, 3.058, 7.276], [-6.573, 6.88, 7.276], [0.0, 0.0, 7.276], [-12.051, 8.409, 7.276], [-5.478, 1.529, 7.276], [-1.096, 5.351, 7.276], [-7.121, 9.555, 7.276], [-6.026, 4.204, 7.276], [-12.599, 11.084, 7.276], [-11.503, 5.733, 7.276], [-1.643, 8.026, 7.276], [-0.548, 2.676, 7.276], [-8.217, 2.293, 7.276], [-3.834, 6.115, 7.276], [-13.694, 3.822, 7.276], [-9.312, 7.644, 7.276], [-2.739, 0.764, 7.276], [1.643, 4.586, 7.276], [-9.86, 10.32, 7.0], [-8.764, 4.969, 7.0], [1.096, 7.262, 7.0], [-14.242, 6.498, 7.0], [-4.382, 8.791, 7.0], [-3.287, 3.44, 7.0]]}, "structure_after_dft": {"cell_A": [[3.287, 9.173, 0.0], [-16.433, 4.587, 0.0], [0.0, 0.0, 26.181]], "symbols": ["P", "P", "P", "P", "P", "P", "P", "P", "P", "P", "P", "P", "P", "P", "P", "P", "P", "P", "P", "P", "P", "P", "P", "P", "P", "P", "P", "P", "P", "P", "P", "P", "P", "P", "P", "P", "P", "P", "P", "P", "P", "P", "P", "P", "Pt", "Pt", "Pt", "Pt", "Pt", "Pt", "Pt", "Pt", "Pt", "Pt", "Pt", "Pt", "Pt", "Pt", "Pt", "Pt", "Pt", "Pt", "Sn", "Sn", "Sn", "Sn", "Sn", "Sn", "Pt", "Pt", "Pt", "Pt", "Pt", "Pt", "Pt", "Pt", "Pt", "Pt", "Pt", "Pt", "Pt", "Pt", "Pt", "Pt", "Pt", "Pt", "Sn", "Sn", "Sn", "Sn", "Sn", "Sn", "Pt", "Pt", "Pt", "Pt", "Pt", "Pt", "Pt", "Pt", "Pt", "Pt", "Pt", "Pt", "Pt", "Pt", "Pt", "Pt", "Pt", "Pt", "Sn", "Sn", "Sn", "Sn", "Sn", "Sn", "Pt", "Pt", "Pt", "Pt", "Pt", "Pt", "Pt", "Pt", "Pt", "Pt", "Pt", "Pt", "Pt", "Pt", "Pt", "Pt", "Pt", "Pt", "Sn", "Sn", "Sn", "Sn", "Sn", "Sn"], "positions_A": [[-13.47, 4.954, 18.699], [-11.885, 6.454, 18.765], [-11.732, 7.486, 16.542], [-13.566, 8.784, 16.642], [-13.508, 9.542, 18.95], [-11.896, 11.002, 18.914], [-11.869, 11.647, 16.651], [-13.49, 13.146, 16.547], [-10.241, 5.024, 18.918], [-8.553, 6.423, 18.848], [-8.592, 7.466, 16.658], [-10.148, 8.965, 17.016], [-10.217, 9.573, 19.168], [-8.558, 11.068, 19.074], [-8.553, 11.741, 16.862], [-10.235, 13.149, 16.587], [-6.968, 4.954, 18.886], [-5.348, 6.402, 19.014], [-5.349, 7.224, 16.774], [-6.909, 8.851, 16.744], [-6.896, 9.627, 18.906], [-5.255, 11.052, 18.735], [-5.272, 11.945, 16.526], [-7.062, 13.346, 16.805], [-3.698, 4.928, 19.15], [-2.058, 6.352, 18.791], [-2.199, 6.974, 16.504], [-3.658, 8.616, 16.907], [-3.692, 9.504, 18.957], [-2.005, 10.908, 18.762], [-2.048, 11.652, 16.628], [-3.529, 13.33, 16.603], [-0.33, 0.268, 18.707], [1.277, 1.762, 18.959], [1.281, 2.697, 16.945], [-0.329, 4.211, 16.848], [-0.373, 4.964, 19.03], [1.296, 6.43, 19.076], [1.256, 7.13, 16.91], [-0.42, 8.506, 16.615], [-0.375, 9.442, 18.669], [1.305, 10.862, 18.78], [1.371, 11.852, 16.76], [-0.423, 13.144, 17.068], [-0.356, 4.459, 14.51], [-0.212, -0.28, 14.245], [-5.908, 7.14, 14.326], [-5.427, 1.876, 14.398], [-11.471, 8.258, 14.238], [-11.028, 3.111, 14.167], [-1.641, 1.96, 14.658], [-11.999, 11.046, 14.408], [-6.333, 4.431, 14.282], [-2.024, 6.838, 14.195], [-11.176, 5.679, 15.271], [-6.825, 9.618, 14.566], [2.457, 4.472, 14.369], [-10.22, 13.575, 14.362], [-4.092, 5.602, 15.616], [-0.172, 9.076, 14.419], [-8.708, 7.662, 14.323], [-4.923, 11.537, 14.278], [-3.389, 3.691, 13.985], [1.055, 6.771, 14.145], [-8.9, 5.043, 13.999], [-3.909, 8.902, 14.148], [-14.967, 6.602, 14.255], [-9.524, 10.284, 14.142], [2.191, 6.115, 11.862], [-13.147, 5.351, 11.862], [-3.287, 7.644, 11.862], [-2.191, 2.293, 11.862], [-8.764, 9.173, 11.862], [-7.669, 3.822, 11.862], [-13.694, 8.026, 11.862], [-9.312, 11.849, 11.862], [-2.739, 4.969, 11.862], [1.643, 8.791, 11.862], [-8.217, 6.498, 11.862], [-3.834, 10.32, 11.862], [-11.503, 9.938, 11.862], [-10.408, 4.586, 11.862], [-0.548, 6.88, 11.862], [-15.885, 6.115, 11.862], [-6.026, 8.409, 11.862], [-4.93, 3.058, 11.862], [0.0, 4.204, 11.877], [-12.051, 12.613, 11.877], [-5.478, 5.733, 11.877], [-1.096, 9.555, 11.877], [-10.956, 7.262, 11.877], [-6.573, 11.084, 11.877], [-10.956, 11.466, 9.551], [-9.86, 6.115, 9.551], [0.0, 8.409, 9.551], [-15.338, 7.644, 9.551], [-5.478, 9.938, 9.551], [-4.382, 4.586, 9.551], [-10.408, 8.791, 9.551], [-9.312, 3.44, 9.551], [0.548, 5.733, 9.551], [-14.79, 4.969, 9.551], [-4.93, 7.262, 9.551], [-3.834, 1.911, 9.551], [-8.217, 10.702, 9.551], [-7.121, 5.351, 9.551], [-13.694, 12.231, 9.551], [-12.599, 6.88, 9.551], [-2.739, 9.173, 9.551], [-1.643, 3.822, 9.551], [-13.147, 9.555, 9.472], [-12.051, 4.204, 9.472], [-2.191, 6.498, 9.472], [-1.096, 1.147, 9.472], [-7.669, 8.026, 9.472], [-6.573, 2.676, 9.472], [-10.956, 3.058, 7.254], [-6.573, 6.88, 7.254], [0.0, 0.0, 7.254], [-12.051, 8.409, 7.254], [-5.478, 1.529, 7.254], [-1.096, 5.351, 7.254], [-7.121, 9.555, 7.254], [-6.026, 4.204, 7.254], [-12.599, 11.084, 7.254], [-11.503, 5.733, 7.254], [-1.643, 8.026, 7.254], [-0.548, 2.676, 7.254], [-8.217, 2.293, 7.254], [-3.834, 6.115, 7.254], [-13.694, 3.822, 7.254], [-9.312, 7.644, 7.254], [-2.739, 0.764, 7.254], [1.643, 4.586, 7.254], [-9.86, 10.32, 7.028], [-8.764, 4.969, 7.028], [1.096, 7.262, 7.028], [-14.242, 6.498, 7.028], [-4.382, 8.791, 7.028], [-3.287, 3.44, 7.028]]}}, {"contact_thickness": "5 planes", "contact_strains": [0.0331, -0.0393], "area_A2": 165.82, "weight": 0.5, "values": {"electron_barrier_eV": 0.473, "hole_barrier_eV": 1.044, "work_function_of_slab_underside_eV": 5.236, "vacuum_level_change_on_adding_sheet_eV": -0.602, "rigid_work_of_separation_J_per_m2": 2.299, "spacing_between_outer_planes_A": 2.345}, "largest_force_eV_per_A": 0.031, "structure_from_learned_potential": {"cell_A": [[3.287, 9.173, 0.0], [-16.433, 4.587, 0.0], [0.0, 0.0, 28.514]], "symbols": ["P", "P", "P", "P", "P", "P", "P", "P", "P", "P", "P", "P", "P", "P", "P", "P", "P", "P", "P", "P", "P", "P", "P", "P", "P", "P", "P", "P", "P", "P", "P", "P", "P", "P", "P", "P", "P", "P", "P", "P", "P", "P", "P", "P", "Pt", "Pt", "Pt", "Pt", "Pt", "Pt", "Pt", "Pt", "Pt", "Pt", "Pt", "Pt", "Pt", "Pt", "Pt", "Pt", "Pt", "Pt", "Sn", "Sn", "Sn", "Sn", "Sn", "Sn", "Pt", "Pt", "Pt", "Pt", "Pt", "Pt", "Pt", "Pt", "Pt", "Pt", "Pt", "Pt", "Pt", "Pt", "Pt", "Pt", "Pt", "Pt", "Sn", "Sn", "Sn", "Sn", "Sn", "Sn", "Pt", "Pt", "Pt", "Pt", "Pt", "Pt", "Pt", "Pt", "Pt", "Pt", "Pt", "Pt", "Pt", "Pt", "Pt", "Pt", "Pt", "Pt", "Sn", "Sn", "Sn", "Sn", "Sn", "Sn", "Pt", "Pt", "Pt", "Pt", "Pt", "Pt", "Pt", "Pt", "Pt", "Pt", "Pt", "Pt", "Pt", "Pt", "Pt", "Pt", "Pt", "Pt", "Sn", "Sn", "Sn", "Sn", "Sn", "Sn", "Pt", "Pt", "Pt", "Pt", "Pt", "Pt", "Pt", "Pt", "Pt", "Pt", "Pt", "Pt", "Pt", "Pt", "Pt", "Pt", "Pt", "Pt", "Sn", "Sn", "Sn", "Sn", "Sn", "Sn"], "positions_A": [[-13.478, 4.97, 20.998], [-11.906, 6.465, 21.097], [-11.756, 7.473, 18.947], [-13.598, 8.74, 18.976], [-13.536, 9.565, 21.156], [-11.932, 11.034, 21.199], [-11.9, 11.673, 18.988], [-13.459, 13.238, 18.918], [-10.224, 5.087, 21.166], [-8.567, 6.49, 20.968], [-8.617, 7.619, 18.958], [-10.237, 9.03, 19.375], [-10.25, 9.622, 21.514], [-8.586, 11.118, 21.457], [-8.566, 11.692, 19.267], [-10.223, 13.112, 18.92], [-6.942, 5.04, 21.071], [-5.343, 6.499, 21.218], [-5.315, 7.318, 19.066], [-6.893, 8.974, 19.054], [-6.902, 9.696, 21.239], [-5.277, 11.148, 21.132], [-5.279, 11.954, 18.921], [-7.094, 13.305, 19.1], [-3.66, 5.087, 21.394], [-2.022, 6.501, 21.056], [-2.132, 7.275, 18.864], [-3.69, 8.804, 19.24], [-3.698, 9.621, 21.316], [-1.995, 11.004, 21.149], [-2.011, 11.73, 19.029], [-3.544, 13.333, 18.956], [-0.336, 0.342, 21.044], [1.289, 1.791, 21.278], [1.254, 2.675, 19.256], [-0.337, 4.23, 19.065], [-0.401, 5.059, 21.186], [1.286, 6.464, 21.326], [1.26, 7.278, 19.249], [-0.366, 8.727, 18.966], [-0.352, 9.565, 21.072], [1.331, 10.968, 21.101], [1.359, 11.901, 19.063], [-0.395, 13.256, 19.364], [-0.486, 4.77, 16.811], [-0.166, -0.207, 16.618], [-5.994, 7.112, 16.678], [-5.408, 1.862, 16.833], [-11.481, 8.284, 16.596], [-10.972, 3.112, 16.529], [-1.5, 2.102, 16.932], [-12.087, 11.038, 16.744], [-6.336, 4.43, 16.673], [-1.997, 7.097, 16.595], [-11.118, 5.719, 17.62], [-6.933, 9.614, 16.776], [2.39, 4.468, 16.735], [-10.175, 13.447, 16.684], [-4.028, 5.658, 17.847], [-0.036, 9.226, 16.704], [-8.776, 7.584, 16.683], [-4.942, 11.49, 16.665], [-3.425, 3.651, 16.31], [1.16, 6.886, 16.478], [-8.881, 4.993, 16.329], [-4.023, 8.921, 16.456], [-14.768, 6.518, 16.537], [-9.575, 10.326, 16.476], [2.191, 6.115, 14.204], [-13.147, 5.351, 14.204], [-3.287, 7.644, 14.204], [-2.191, 2.293, 14.204], [-8.764, 9.173, 14.204], [-7.669, 3.822, 14.204], [-13.694, 8.026, 14.204], [-9.312, 11.849, 14.204], [-2.739, 4.969, 14.204], [1.643, 8.791, 14.204], [-8.217, 6.498, 14.204], [-3.834, 10.32, 14.204], [-11.503, 9.938, 14.204], [-10.408, 4.586, 14.204], [-0.548, 6.88, 14.204], [-15.885, 6.115, 14.204], [-6.026, 8.409, 14.204], [-4.93, 3.058, 14.204], [0.0, 4.204, 14.232], [-12.051, 12.613, 14.232], [-5.478, 5.733, 14.232], [-1.096, 9.555, 14.232], [-10.956, 7.262, 14.232], [-6.573, 11.084, 14.232], [-10.956, 11.466, 11.872], [-9.86, 6.115, 11.872], [0.0, 8.409, 11.872], [-15.338, 7.644, 11.872], [-5.478, 9.938, 11.872], [-4.382, 4.586, 11.872], [-10.408, 8.791, 11.872], [-9.312, 3.44, 11.872], [0.548, 5.733, 11.872], [-14.79, 4.969, 11.872], [-4.93, 7.262, 11.872], [-3.834, 1.911, 11.872], [-8.217, 10.702, 11.872], [-7.121, 5.351, 11.872], [-13.694, 12.231, 11.872], [-12.599, 6.88, 11.872], [-2.739, 9.173, 11.872], [-1.643, 3.822, 11.872], [-13.147, 9.555, 11.864], [-12.051, 4.204, 11.864], [-2.191, 6.498, 11.864], [-1.096, 1.147, 11.864], [-7.669, 8.026, 11.864], [-6.573, 2.676, 11.864], [-10.956, 3.058, 9.558], [-6.573, 6.88, 9.558], [0.0, 0.0, 9.558], [-12.051, 8.409, 9.558], [-5.478, 1.529, 9.558], [-1.096, 5.351, 9.558], [-7.121, 9.555, 9.558], [-6.026, 4.204, 9.558], [-12.599, 11.084, 9.558], [-11.503, 5.733, 9.558], [-1.643, 8.026, 9.558], [-0.548, 2.676, 9.558], [-8.217, 2.293, 9.558], [-3.834, 6.115, 9.558], [-13.694, 3.822, 9.558], [-9.312, 7.644, 9.558], [-2.739, 0.764, 9.558], [1.643, 4.586, 9.558], [-9.86, 10.32, 9.533], [-8.764, 4.969, 9.533], [1.096, 7.262, 9.533], [-14.242, 6.498, 9.533], [-4.382, 8.791, 9.533], [-3.287, 3.44, 9.533], [-7.669, 3.822, 7.284], [-3.287, 7.644, 7.284], [-13.147, 5.351, 7.284], [-8.764, 9.173, 7.284], [-2.191, 2.293, 7.284], [2.191, 6.115, 7.284], [-3.834, 10.32, 7.284], [-2.739, 4.969, 7.284], [-9.312, 11.849, 7.284], [-8.217, 6.498, 7.284], [1.643, 8.791, 7.284], [-13.694, 8.026, 7.284], [-4.93, 3.058, 7.284], [-0.548, 6.88, 7.284], [-10.408, 4.586, 7.284], [-6.026, 8.409, 7.284], [-15.885, 6.115, 7.284], [-11.503, 9.938, 7.284], [-6.573, 11.084, 7.0], [-5.478, 5.733, 7.0], [-12.051, 12.613, 7.0], [-10.956, 7.262, 7.0], [-1.096, 9.555, 7.0], [0.0, 4.204, 7.0]]}, "structure_after_dft": {"cell_A": [[3.287, 9.173, 0.0], [-16.433, 4.587, 0.0], [0.0, 0.0, 28.514]], "symbols": ["P", "P", "P", "P", "P", "P", "P", "P", "P", "P", "P", "P", "P", "P", "P", "P", "P", "P", "P", "P", "P", "P", "P", "P", "P", "P", "P", "P", "P", "P", "P", "P", "P", "P", "P", "P", "P", "P", "P", "P", "P", "P", "P", "P", "Pt", "Pt", "Pt", "Pt", "Pt", "Pt", "Pt", "Pt", "Pt", "Pt", "Pt", "Pt", "Pt", "Pt", "Pt", "Pt", "Pt", "Pt", "Sn", "Sn", "Sn", "Sn", "Sn", "Sn", "Pt", "Pt", "Pt", "Pt", "Pt", "Pt", "Pt", "Pt", "Pt", "Pt", "Pt", "Pt", "Pt", "Pt", "Pt", "Pt", "Pt", "Pt", "Sn", "Sn", "Sn", "Sn", "Sn", "Sn", "Pt", "Pt", "Pt", "Pt", "Pt", "Pt", "Pt", "Pt", "Pt", "Pt", "Pt", "Pt", "Pt", "Pt", "Pt", "Pt", "Pt", "Pt", "Sn", "Sn", "Sn", "Sn", "Sn", "Sn", "Pt", "Pt", "Pt", "Pt", "Pt", "Pt", "Pt", "Pt", "Pt", "Pt", "Pt", "Pt", "Pt", "Pt", "Pt", "Pt", "Pt", "Pt", "Sn", "Sn", "Sn", "Sn", "Sn", "Sn", "Pt", "Pt", "Pt", "Pt", "Pt", "Pt", "Pt", "Pt", "Pt", "Pt", "Pt", "Pt", "Pt", "Pt", "Pt", "Pt", "Pt", "Pt", "Sn", "Sn", "Sn", "Sn", "Sn", "Sn"], "positions_A": [[-13.484, 4.968, 21.026], [-11.908, 6.478, 21.085], [-11.756, 7.52, 18.862], [-13.579, 8.836, 18.971], [-13.523, 9.562, 21.352], [-11.915, 11.016, 21.294], [-11.887, 11.631, 18.99], [-13.505, 13.134, 18.876], [-10.262, 5.051, 21.248], [-8.572, 6.449, 21.165], [-8.613, 7.488, 18.992], [-10.168, 8.989, 19.357], [-10.23, 9.588, 21.513], [-8.573, 11.083, 21.403], [-8.565, 11.761, 19.184], [-10.264, 13.151, 18.921], [-6.987, 4.976, 21.235], [-5.369, 6.428, 21.36], [-5.372, 7.245, 19.118], [-6.928, 8.873, 19.084], [-6.913, 9.643, 21.25], [-5.274, 11.069, 21.058], [-5.288, 11.966, 18.864], [-7.08, 13.37, 19.14], [-3.719, 4.952, 21.497], [-2.075, 6.37, 21.137], [-2.213, 6.984, 18.845], [-3.676, 8.624, 19.247], [-3.704, 9.526, 21.286], [-2.015, 10.928, 21.095], [-2.064, 11.68, 18.967], [-3.547, 13.354, 18.947], [-0.343, 0.281, 21.019], [1.262, 1.775, 21.281], [1.274, 2.739, 19.282], [-0.348, 4.237, 19.192], [-0.389, 4.981, 21.38], [1.281, 6.448, 21.434], [1.238, 7.125, 19.252], [-0.43, 8.514, 18.956], [-0.389, 9.456, 21.007], [1.292, 10.875, 21.115], [1.353, 11.871, 19.099], [-0.439, 13.164, 19.411], [-0.369, 4.453, 16.843], [-0.237, -0.258, 16.586], [-5.905, 7.179, 16.671], [-5.434, 1.913, 16.737], [-11.485, 8.275, 16.564], [-11.061, 3.135, 16.502], [-1.682, 1.969, 16.997], [-12.009, 11.079, 16.719], [-6.347, 4.47, 16.619], [-2.034, 6.857, 16.53], [-11.196, 5.7, 17.604], [-6.836, 9.651, 16.908], [2.444, 4.49, 16.684], [-10.244, 13.627, 16.707], [-4.101, 5.627, 17.963], [-0.205, 9.081, 16.757], [-8.708, 7.679, 16.646], [-4.934, 11.564, 16.611], [-3.396, 3.728, 16.33], [1.044, 6.78, 16.49], [-8.917, 5.059, 16.344], [-3.897, 8.928, 16.497], [-15.029, 6.636, 16.618], [-9.539, 10.289, 16.485], [2.191, 6.115, 14.192], [-13.147, 5.351, 14.192], [-3.287, 7.644, 14.192], [-2.191, 2.293, 14.192], [-8.764, 9.173, 14.192], [-7.669, 3.822, 14.192], [-13.694, 8.026, 14.192], [-9.312, 11.849, 14.192], [-2.739, 4.969, 14.192], [1.643, 8.791, 14.192], [-8.217, 6.498, 14.192], [-3.834, 10.32, 14.192], [-11.503, 9.938, 14.192], [-10.408, 4.586, 14.192], [-0.548, 6.88, 14.192], [-15.885, 6.115, 14.192], [-6.026, 8.409, 14.192], [-4.93, 3.058, 14.192], [0.0, 4.204, 14.214], [-12.051, 12.613, 14.214], [-5.478, 5.733, 14.214], [-1.096, 9.555, 14.214], [-10.956, 7.262, 14.214], [-6.573, 11.084, 14.214], [-10.956, 11.466, 11.864], [-9.86, 6.115, 11.864], [0.0, 8.409, 11.864], [-15.338, 7.644, 11.864], [-5.478, 9.938, 11.864], [-4.382, 4.586, 11.864], [-10.408, 8.791, 11.864], [-9.312, 3.44, 11.864], [0.548, 5.733, 11.864], [-14.79, 4.969, 11.864], [-4.93, 7.262, 11.864], [-3.834, 1.911, 11.864], [-8.217, 10.702, 11.864], [-7.121, 5.351, 11.864], [-13.694, 12.231, 11.864], [-12.599, 6.88, 11.864], [-2.739, 9.173, 11.864], [-1.643, 3.822, 11.864], [-13.147, 9.555, 11.846], [-12.051, 4.204, 11.846], [-2.191, 6.498, 11.846], [-1.096, 1.147, 11.846], [-7.669, 8.026, 11.846], [-6.573, 2.676, 11.846], [-10.956, 3.058, 9.561], [-6.573, 6.88, 9.561], [0.0, 0.0, 9.561], [-12.051, 8.409, 9.561], [-5.478, 1.529, 9.561], [-1.096, 5.351, 9.561], [-7.121, 9.555, 9.561], [-6.026, 4.204, 9.561], [-12.599, 11.084, 9.561], [-11.503, 5.733, 9.561], [-1.643, 8.026, 9.561], [-0.548, 2.676, 9.561], [-8.217, 2.293, 9.561], [-3.834, 6.115, 9.561], [-13.694, 3.822, 9.561], [-9.312, 7.644, 9.561], [-2.739, 0.764, 9.561], [1.643, 4.586, 9.561], [-9.86, 10.32, 9.485], [-8.764, 4.969, 9.485], [1.096, 7.262, 9.485], [-14.242, 6.498, 9.485], [-4.382, 8.791, 9.485], [-3.287, 3.44, 9.485], [-7.669, 3.822, 7.265], [-3.287, 7.644, 7.265], [-13.147, 5.351, 7.265], [-8.764, 9.173, 7.265], [-2.191, 2.293, 7.265], [2.191, 6.115, 7.265], [-3.834, 10.32, 7.265], [-2.739, 4.969, 7.265], [-9.312, 11.849, 7.265], [-8.217, 6.498, 7.265], [1.643, 8.791, 7.265], [-13.694, 8.026, 7.265], [-4.93, 3.058, 7.265], [-0.548, 6.88, 7.265], [-10.408, 4.586, 7.265], [-6.026, 8.409, 7.265], [-15.885, 6.115, 7.265], [-11.503, 9.938, 7.265], [-6.573, 11.084, 7.018], [-5.478, 5.733, 7.018], [-12.051, 12.613, 7.018], [-10.956, 7.262, 7.018], [-1.096, 9.555, 7.018], [0.0, 4.204, 7.018]]}}], "notes_on_the_results": {"notes": ["in the first cell, the contact's top atoms have rearranged, by up to 1.18 Å over the learned potential's relaxation and DFT's, while the slab's underside was held flat, so the barriers and the step in the vacuum level include any change that this makes in the contact", "in the first cell, the atoms of the sheet's lowest plane lie from 2.12 to 2.68 Å over the contact's top plane, and the barriers are means over places that differ by up to 0.41 eV", "in the second cell, the contact's top atoms have rearranged, by up to 1.19 Å over the learned potential's relaxation and DFT's, while the slab's underside was held flat, so the barriers and the step in the vacuum level include any change that this makes in the contact", "in the second cell, the atoms of the sheet's lowest plane lie from 2.12 to 2.69 Å over the contact's top plane, and the barriers are means over places that differ by up to 0.38 eV", "a bond in the sheet has changed by over 10%, so the barriers only say where the free sheet's edges would lie"]}, "run_times": ["starting structure from the learned potential PET-MAD, 2 runs (140 to 164 atoms): 152 to 189 s each on 16 vCPUs (AMD EPYC).", "r²SCAN+rVV10 relaxation in our DFT code, 2 runs (140 to 164 atoms): 3,299 to 3,554 s each on 60 vCPUs (Intel Xeon).", "r²SCAN+rVV10 single point in our DFT code, 2 runs (140 to 164 atoms): 289 to 339 s each on 60 vCPUs (AMD EPYC, Intel Xeon).", "r²SCAN+rVV10 single points on the whole and its two parts in our DFT code, 2 runs (140 to 164 atoms): 816 to 893 s each on 60 vCPUs (Intel Xeon)."]}